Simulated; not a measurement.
{"formula": "LaNi2In5", "space_group": "Immm", "property": "Bader charges", "method": {"name": "r²SCAN, with Bader's analysis of the density", "program": "our DFT code", "known_error": "In our tests on over 100 crystals, our DFT code's and VASP's mean charges of an element differed by 0.01 e in the median, and by about 0.3 e at most, in perchlorates, where our DFT code's match a calculation with all the electrons."}, "notes": ["A Bader charge is not an oxidation state: in a salt it's usually smaller, and in an alloy it also counts how the atoms share the space.", "Our own script averages the atoms' charges, and gives any maximum of the density on a bond between two like atoms of a non-metal or metalloid to those atoms.", "Electrons between the atoms, as in an electride, count as an atom's unless the density has a maximum there."], "structure": {"cell": {"a": 4.319, "b": 7.638, "c": 10.42}, "sites": [["La", "2a", 0, 0, 0], ["Ni", "4j", 0.5, 0, 0.2595], ["In", "2d", 0.5, 0, 0.5], ["In", "8l", 0, 0.1966, 0.3432]], "relaxed_in": "r²SCAN", "starting_structure": "a calculated one from the Open Quantum Materials Database"}, "values": {"mean_charges_e": {"La": 1.51, "Ni": -0.67, "In": -0.03}, "mean_basin_volumes_Å3": {"La": 25.3, "Ni": 17.1, "In": 22.5}}, "ground_state": {"method": "r²SCAN", "program": "our DFT code", "energy_above_hull_meV_per_atom": 41, "magnetic_order": "none"}, "run_times": {"this_property": ["Our DFT code, r²SCAN single point with Bader charges (8 atoms, 540 k-points): 32 s on 4 vCPUs (AMD EPYC)."]}}